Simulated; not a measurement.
{"formula": "Na5Nd4Si4O16F", "space_group": "I-4", "property": "electric field gradients and quadrupole couplings", "method": {"name": "r²SCAN", "program": "our DFT code", "known_error": "In our tests on 74 crystals, 83 quadrupole couplings of various elements lay typically 10% from the measured ones, and within 25% four times in five, though small ones can be far off."}, "notes": ["The gradients are for atoms at rest. Vzz is the tensor's principal value of largest size. A coupling is the size of eQVzz/h, for the isotope's tabulated quadrupole moment Q (Stone, IAEA, INDC(NDS)-0833, 2021). A site's number counts its element's sites in the structure's order.", "Any hyperfine field from the 4f moments of Nd is left out.", "The remaining notes are on the crystal's structure and ground state.", "Nd is calculated as trivalent, with its 4f electrons held in the core, so their moment and levels are left out. Its PAW file is pslibrary's, regenerated with an added f projector that was set by agreement with VASP.", "The gap in r²SCAN is usually too narrow, but the 4f levels that are left out, above all Pr's and Tb's, can really lie inside a wide gap, and make the real one narrower still."], "caution": "Some of these results are doubtful; see the notes after them.", "structure": {"cell": {"a": 11.922, "c": 5.483}, "sites": [["Na", "2a", 0, 0, 0], ["Na", "8g", 0.0887, 0.3944, 0.4849], ["Nd", "8g", 0.1171, 0.8159, 0.4788], ["Si", "8g", 0.1016, 0.2476, 0.9905], ["O", "8g", 0.0362, 0.2155, 0.7396], ["O", "8g", 0.0464, 0.184, 0.2231], ["O", "8g", 0.106, 0.3835, 0.0293], ["O", "8g", 0.2021, 0.7697, 0.0532], ["F", "2b", 0, 0, 0.5]], "relaxed_in": "r²SCAN", "starting_structure": "a calculated one from the Materials Project"}, "values": {"sites": {"Na1": {"Vzz_1e21_V_per_m2": 0.045, "asymmetry": 0.0, "Vzz_axis": "along c (towards a neighbouring F)", "isotope": "23Na", "quadrupole_coupling_size_MHz": 0.112, "highest_NQR_line_MHz": 0.056}, "Na2": {"Vzz_1e21_V_per_m2": 0.56, "asymmetry": 0.91, "Vzz_axis": "at 71° to its shortest bond (to O)", "isotope": "23Na", "quadrupole_coupling_size_MHz": 1.41, "highest_NQR_line_MHz": 0.797}, "Nd": {"Vzz_1e21_V_per_m2": null}, "Si": {"Vzz_1e21_V_per_m2": 1.0, "asymmetry": 0.27}, "O1": {"Vzz_1e21_V_per_m2": 3.61, "asymmetry": 0.24, "isotope": "17O", "quadrupole_coupling_size_MHz": 2.24, "highest_NQR_line_MHz": 0.663}, "O2": {"Vzz_1e21_V_per_m2": 3.65, "asymmetry": 0.09, "isotope": "17O", "quadrupole_coupling_size_MHz": 2.26, "highest_NQR_line_MHz": 0.676}, "O3": {"Vzz_1e21_V_per_m2": 3.57, "asymmetry": 0.47, "isotope": "17O", "quadrupole_coupling_size_MHz": 2.21, "highest_NQR_line_MHz": 0.637}, "O4": {"Vzz_1e21_V_per_m2": 3.83, "asymmetry": 0.41, "isotope": "17O", "quadrupole_coupling_size_MHz": 2.37, "highest_NQR_line_MHz": 0.689}, "F": {"Vzz_1e21_V_per_m2": -3.09, "asymmetry": 0.0}}}, "ground_state": {"method": "r²SCAN", "program": "our DFT code", "energy_above_hull_meV_per_atom": 0, "magnetic_order_without_4f_moments": "none"}, "notes_on_the_results": {"notes": ["In 10²¹ V/m², Vzz comes out as −12.1 (asymmetry 0.51) at Nd. That isn't given as a value, since the 4f electrons are frozen as a round shell, which leaves out their own gradient.", "Where the asymmetry is near 1, Vzz's sign and axis say little."]}, "run_times": {"this_property": ["Our DFT code, r²SCAN single point with electric field gradients (30 atoms, 160 k-points): 20 s on 16 vCPUs (AMD EPYC)."]}}